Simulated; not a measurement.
{"formula": "SrTiO3", "space_group": "P4mm", "property": "point defect", "of": {"defect": "O vacancy", "site": ["O", "1b", 0.5, 0.5, 0.0161]}, "method": {"name": "DD-RSH-CAM supercell at one k-point, with the atoms held where r²SCAN left them after a search in PBEsol, and corrected for its size", "program": "VASP 6.6.1, with our DFT code for the band gap and the permittivities, and pydefect 0.10.1 for the correction", "known_error": "Seven anion vacancies' levels were 0.2 eV from measured ones on average."}, "notes": ["A shallow level's depth isn't the hybrid's own, since the model takes its mass and permittivity from the study in r²SCAN.", "The remaining notes are on the crystal's structure and ground state.", "The gap in r²SCAN is typically 20 to 30% too narrow, by our tests."], "caution": "Some of these results are doubtful; see the notes after them.", "structure": {"cell": {"a": 3.904, "c": 3.922}, "sites": [["Sr", "1a", 0, 0, 0], ["Ti", "1b", 0.5, 0.5, 0.4965], ["O", "1b", 0.5, 0.5, 0.0161], ["O", "2c", 0.5, 0, 0.516]], "relaxed_in": "r²SCAN", "starting_structure": "a calculated one from the Open Quantum Materials Database"}, "values": {"host_band_gap_eV": 4.32, "stable_charges": [2, 1, 0], "further_charges_may_be_stable": true, "transition_levels": [{"charges": "+2/+1", "above_valence_band_eV": 4.32, "below_conduction_band_eV": 0.0, "kind": "shallow donor"}, {"charges": "+1/0", "above_valence_band_eV": 4.32, "below_conduction_band_eV": 0.0, "kind": "shallow donor"}]}, "ground_state": {"method": "r²SCAN", "program": "our DFT code", "energy_above_hull_meV_per_atom": 0, "magnetic_order": "none"}, "notes_on_the_results": {"notes": ["By its imaginary polar vibration the perfect crystal would distort at 0 K, and these numbers are for the undistorted form.", "Charges from +2 to 0 were calculated, in a supercell of 60 atoms whose images lie 9.6 Å apart. There, at one mean-value k-point, away from Γ, VASP relaxed seven defect structures with PBEsol, and then, with r²SCAN, the best at each charge that the defect held. A relaxation stops, often at its first step in the second functional, once it is predicted to gain under 4 meV more in the first or 8 meV in the second, and that gain is counted. One that runs out of steps may have up to 50 meV left. The size correction (after Kumagai and Oba) uses a static permittivity taken as 109 to over 200 by axis. In our DFT code's perturbation theory with r²SCAN a polar vibration is imaginary, at 51i cm⁻¹, so the crystal has no static permittivity of its own, and that vibration is taken as real and very soft. Of two sites it is on the one that is lowest at a charge of +2, by 0.13 eV in PBEsol. Its other charges were started only there, and on another site its levels may differ.", "VASP then ran DD-RSH-CAM on two of the defect's structures and on the perfect cell, with the atoms held. Those are the states that were stable in r²SCAN or might become so, and the hybrid hasn't tested any other charge. The valence-band top is the perfect cell's highest level, moved by r²SCAN's step from its k-point to the true top, and the gap of 4.3 eV is DD-RSH-CAM's by our DFT code. DD-RSH-CAM's share of exact exchange falls from 100% at short range to 18% at long range, which is the inverse of the crystal's electronic permittivity, and is half way between at 0.3 Å. Where a band edge is made of d levels whose shell isn't full, DD-RSH-CAM's gap can be far too wide: by 1 to 3 eV in the monoxides from MnO to NiO (Liu et al., 2020, J. Phys.: Condens. Matter 32, 015502). In our tests it is 0.7 eV too wide in TiO₂, whose shell is empty, and in LiCoO₂, whose cobalt has no moment, it is 6.5 eV where HSE06 gives 4.2.", "As the Fermi level rises through the gap, the defect's charge goes from +2 to +1, then 0. (+2/+1) is shallow: no deeper state of its electron was found, and a hydrogen-like model with a calculated band mass of 0.63 free-electron masses binds it by under 0.01 eV. (+1/0) is shallow: no deeper state of its electron was found, and a hydrogen-like model with a calculated band mass of 0.63 free-electron masses binds it by under 0.01 eV. No negative state was found to be stable in the gap.", "Counting from the valence-band top, the study from r²SCAN's energies, in HSE06's gap of 3.4 eV, has (+2/+1) shallow, under 0.01 eV from the conduction-band bottom by a hydrogen-like model; (+1/0) shallow, under 0.01 eV from the conduction-band bottom by a hydrogen-like model.", "At a charge of +2, its 2 nearest Ti (at first 1.88 to 2.04 Å away) move about 0.15 Å outwards.", "In DD-RSH-CAM some of the charge is in a band at a charge of +1, so that state is left out.", "At a charge of +2, DD-RSH-CAM leaves a force of 0.8 eV/Å, net of any in the perfect cell, on an atom, so that state might gain up to some tenths of an eV by relaxing.", "No run was made at a negative charge, since the search stops where PBEsol shows no level of the defect's own for more electrons, so such a state isn't ruled out.", "These further numbers aren't settled. A state at a charge of +1 isn't counted, since some of the charge is in a band. If it is counted, then by DD-RSH-CAM's own states, at +2 and +1, (+2/+1) lies 0.14 eV below the conduction-band bottom. The energy of so spread an electron depends on the cell. At its one k-point, the perfect crystal's lowest empty level lies 0.31 eV above the conduction-band bottom, and the electron gains up to 0.36 eV by exchange with itself."]}, "run_times": {"this_property": ["Our DFT code, r²SCAN DFPT permittivity and Born charges with their ground state (5 atoms, 250 k-points, further k-points of its own for the field's response): 12 s on 4 vCPUs (AMD EPYC).", "Our DFT code, RPA@r²SCAN dielectric matrix at one q-point with its ground state (5 atoms, 8 k-points, 536 empty bands, 150 eV screening cutoff): 9 s on 4 vCPUs (AMD EPYC).", "Our DFT code, DD-RSH-CAM single point (5 atoms, 128 k-points): 12 s on 16 vCPUs (AMD EPYC).", "Our DFT code, DD-RSH-CAM's screened stand-in single point with band energies (5 atoms, 128 k-points, bands at 2 k-points): 14 s on 16 vCPUs (AMD EPYC).", "Our DFT code, r²SCAN single point, 2 runs (5 atoms): 5 s (128 k-points) and 13 s (588 k-points) on 4 vCPUs.", "Our DFT code, HSE06 single point with band energies (5 atoms, 128 k-points, bands at 2 k-points): 11 s on 16 vCPUs (AMD EPYC).", "Our DFT code, r²SCAN single point with band energies (5 atoms, 384 k-points, bands at 4 k-points): 6 s on 4 vCPUs (AMD EPYC).", "Our DFT code, r²SCAN DFPT Γ-point phonons, permittivity and Born charges with their ground state (5 atoms, 250 k-points, further k-points of its own for the field's response): 21 s on 4 vCPUs (AMD EPYC).", "pydefect, finite-size charge corrections, 8 runs: 2 to 3 s each on 4 vCPUs, summing to 21 s.", "Its runs, timed or not, include those on the perfect crystal, and the semilocal search for the defect's structures."]}}